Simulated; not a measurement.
{"formula": "PmN", "space_group": "Fm-3m", "property": "relaxed structure and formation energy", "method": {"name": "r²SCAN", "program": "our DFT code", "known_error": "On compounds of trivalent lanthanides with 4f in the core in our tests, it missed measured volumes by 1.5% and five formation enthalpies by 0.1 eV per atom on average. Its competing phases and elements may have used any of our builds. Put on one zero, their energies agreed within 0.13 meV per atom in nine of ten, but about one magnetic run in fifty ended in another state."}, "notes": ["A learned potential took the relaxation's first steps, and DFT finished it. No distortion of lower symmetry was looked for, except any that an order of spins or orbitals brings, so the crystal may be unstable against one.", "The hull is built from a list of measured and predicted phases of these elements, in the same method. Most of those were relaxed by a learned potential and then loosely by DFT, which in a few left the potential's cell as it was.", "The density takes Pm's mass number as 145.", "The formation energy is relative to double hcp Pm and N₂ molecules.", "The relaxed crystal is itself among the listed phases, one from the Materials Project.", "Pm is calculated as trivalent, with its 4f electrons held in the core, so their moment and levels are left out. Its PAW file is pslibrary's, regenerated with an added f projector that was set by agreement with VASP.", "Holding 4f in the core leaves false steps in formation energy from one lanthanide to the next. The energy above the hull mostly cancels these steps. A frozen 4f shell overstates the lanthanides' contraction. In our r²SCAN tests against measured cells, insulators' volumes were typically 2% too large with Pr or Nd and 1 to 2% too small with Dy to Tm, against 0.5% too large with Y, La or Lu.", "Promethium has no stable isotope, so this crystal is radioactive."], "caution": "Some of these results are doubtful; see the notes after them.", "structure": {"cell": {"a": 5.103}, "sites": [["Pm", "4a", 0, 0, 0], ["N", "4b", 0.5, 0.5, 0.5]], "relaxed_in": "r²SCAN", "before_relaxation": {"source": "a calculated one from the Materials Project", "space_group": "Fm-3m", "cell": {"a": 5.098}, "sites": [["Pm", "4a", 0, 0, 0], ["N", "4b", 0.5, 0.5, 0.5]]}}, "values": {"formation_energy_eV_per_atom": -1.671, "energy_above_hull_meV_per_atom": 0, "band_gap_eV": 0.15, "gap_is_direct": false, "least_direct_gap_eV": 0.29, "density_g_per_cm3": 7.94, "volume_Å3_per_atom": 16.61, "magnetic_order_without_4f_moments": "none", "dimensions_of_bonding": 3, "is_polar": false, "nearest_neighbours_Å": {"Pm–N": 2.55}, "neighbours": {"Pm": "6 N at 2.55 Å and 12 Pm at 3.61 Å [PmN₆ octahedron]", "N": "6 Pm at 2.55 Å"}, "lowest_mixture_of_other_formulas": [{"formula": "Pm6N5", "space_group": "C2/m", "share_of_atoms": 0.917, "formation_energy_eV_per_atom": -1.522, "structure_is_from": "Alexandria"}, {"formula": "N2", "space_group": "Pa-3", "share_of_atoms": 0.083, "formation_energy_eV_per_atom": -0.016, "structure_is_from": "the Materials Project"}], "energy_above_that_mixture_meV_per_atom": -274}, "notes_on_the_results": {"notes": ["With a gap as narrow as this crystal's, r²SCAN can put the wrong valley lowest, as it does in Ge.", "Through its 6 N, Pm shares edges with 12 Pm, and corners with 6 Pm (Pm–N–Pm 180°).", "Learned potentials relaxed some other structures of this formula and put them higher, and DFT didn't calculate them. The nearest is in space group P6_3mc, and is estimated to lie about 120 meV per atom higher.", "No moments survive from a start with parallel spins.", "The band gap is indirect, from Γ to X. The least direct gap lies at X.", "In r²SCAN, a gap as narrow as this crystal's is often half the real one, or less."]}, "run_times": {"relaxation_and_ground_state": ["The learned potential PET-OMat, first guess at the structure, which DFT may not use (2 atoms): 6 s on 4 vCPUs (Intel Xeon).", "Our DFT code, r²SCAN single point, 5 runs (2 atoms): from 3 s (7×7×7 k-mesh, spin-polarised) to 6 s (10×10×10 k-mesh) on 4 vCPUs, summing to 18 s.", "Our DFT code, r²SCAN relaxation (2 atoms, 8×8×8 k-mesh, 5 steps): 5 s on 4 vCPUs (Intel Xeon 6975P-C).", "Our DFT code, r²SCAN single point with band energies, 3 runs (2 atoms, 9×9×9 k-mesh): from 3 s (bands at 132 k-points) to 4 s (bands at 3 k-points) on 4 vCPUs, summing to 11 s.", "Together these used 2.7 vCPU-minutes."]}}